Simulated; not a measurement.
{"formula": "CaMgSiO4", "space_group": "Pnma", "property": "the bulk modulus, at the volume where the RPA's energy is least", "method": {"name": "the RPA on the bulk modulus, starting from the crystal as relaxed in r²SCAN", "program": "VASP 6.6.1; our DFT code", "by_quantity": ["bulk modulus: RPA"], "in_general": "Exact exchange plus correlation in the random-phase approximation (RPA), on r²SCAN's orbitals (usually PBEsol's with Na), at five volumes, without vibrations. The ground state's method gives the curve's shape. Against measurements listed by Goldzak et al. (2022) and Levämäki et al. (2014), it missed on average by 2% for seven simple insulators, 4% for ten nonmagnetic transition metals and 7% for five soft metals. r²SCAN missed by 3, 8 and 6%. VASP gives the exchange and correlation energies, or our DFT code for a soft metal, and the other repeats them only in a separate check. Our own scripts choose the cells, combine and extrapolate the runs, and fit the curve.", "caveats": ["The error is judged from the energies' scatter and their changes with the settings, and from the error of the volume, on which a modulus depends steeply. It leaves out the RPA's own error."]}, "notes": ["VASP calculated the energy by the RPA, with exact exchange, on r²SCAN's orbitals, at 9.94, 10.99, 12.14, 13.42 and 14.83 Å³ per atom. The cell's shape changes as it does under a slight pressure in r²SCAN. At each volume, r²SCAN relaxed the atoms.", "The exact exchange has a correction for the frozen outer core of Si, from separate runs with and without those shells in the valence.", "The error is judged from the energies' scatter and their changes with the settings, and from the error of the volume, on which a modulus depends steeply. It leaves out the RPA's own error. The calculations went as far as 12 k-points, with reduced cutoffs on the finest mesh."], "values": {"bulk_modulus_by_the_RPA_in_GPa": 110}, "structure": {"cell": {"a": 11.091, "b": 6.366, "c": 4.815}, "sites": [["Ca", "4c", 0.2236, 0.25, 0.4777], ["Mg", "4a", 0, 0, 0], ["Si", "4c", 0.4194, 0.25, 0.911], ["O", "4c", 0.0518, 0.25, 0.7476], ["O", "4c", 0.4232, 0.25, 0.2469], ["O", "8d", 0.1469, 0.5448, 0.2723]], "relaxed_in": "r²SCAN", "starting_structure": "a measured one from the Crystallography Open Database"}, "notes_on_the_results": {"notes": ["Bulk modulus by the RPA: 110 ± 8 GPa, at zero pressure and without vibrations. That is at 12.18 Å³ per atom, where its energy is least.", "From the same cells r²SCAN gives 110 GPa, at its own 12.14 Å³ per atom.", "At those volumes the RPA's energy lies 204, 53, 0, 36 and 138 meV per atom above the lowest of them, and r²SCAN's figures are 194, 45, 0, 38 and 139.", "r²SCAN's curve is scaled and tilted to fit the RPA's energies, which scatter about it by 2.9 meV per atom. The symmetry is kept, so nothing here tests whether the crystal is stable."], "on_the_method": {"uncertainty_of_the_calculation": {"bulk modulus": "7 GPa"}}}, "run_times": {"this_calculation": ["Our DFT code, r²SCAN relaxation in a fixed cell, 8 runs (28 atoms, 120 k-points): from 13 s (2 steps) to 45 s (7 steps) on 16 vCPUs, summing to 3.3 min."]}}